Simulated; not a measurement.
{"formula": "HfS2", "space_group": "P-3m1", "property": "point defect", "of": {"defect": "S vacancy"}, "method": {"name": "HSE06 supercell at one k-point, with the atoms held where r²SCAN+rVV10 left them after a search in PBEsol, and corrected for its size", "program": "VASP 6.6.1, with our DFT code for the band gap and the permittivities, and pydefect 0.10.1 for the correction", "known_error": "Seven anion vacancies' levels were 0.5 eV from measured ones on average."}, "notes": ["Charges from +2 to 0 were calculated, in a supercell of 54 atoms whose images lie 10.9 Å apart. There, at one mean-value k-point, away from Γ, VASP relaxed five defect structures with PBEsol, and then, with r²SCAN+rVV10, the best at each charge that the defect held. A relaxation stops, often at its first step in the second functional, once it is predicted to gain under 4 meV more in the first or 8 meV in the second, and that gain is counted. One that runs out of steps may have up to 50 meV left. The size correction (after Kumagai and Oba) uses a static permittivity of 5 to 36 by axis.", "VASP then ran HSE06 on three of the defect's structures and on the perfect cell, with the atoms held. Those are the states that were stable in r²SCAN or might become so, and the hybrid hasn't tested any other charge. The valence-band top is the perfect cell's highest level, moved by r²SCAN's step from its k-point to the true top, and the gap of 1.9 eV is HSE06's by our DFT code. These values leave out spin–orbit coupling, which hardly changes the ground state's gap.", "The remaining notes are on the crystal's structure and ground state.", "A crystal with this formula and space group has been made, but this one began from another, predicted structure, and needn't have the same arrangement of atoms.", "The gap in r²SCAN+rVV10 is typically 20 to 30% too narrow, by our tests."], "caution": "Some of these results are doubtful; see the notes after them.", "structure": {"cell": {"a": 3.63, "c": 5.88}, "sites": [["Hf", "1a", 0, 0, 0], ["S", "2d", "1/3", "2/3", 0.2446]], "relaxed_in": "r²SCAN+rVV10", "starting_structure": "a guess, made by putting other elements into another crystal's structure, and relaxing or resizing it with learned potentials"}, "values": {"host_band_gap_eV": 1.86, "stable_charges": [2, 1, 0], "further_charges_may_be_stable": true, "transition_levels": [{"charges": "+2/+1", "above_valence_band_eV": null, "below_conduction_band_eV": null}, {"charges": "+1/0", "above_valence_band_eV": null, "below_conduction_band_eV": null}]}, "ground_state": {"method": "r²SCAN+rVV10", "program": "our DFT code", "energy_above_hull_meV_per_atom": 0, "magnetic_order": "none"}, "notes_on_the_results": {"notes": ["A carrier is widely spread in the hybrid. In so small a cell its exchange with itself and the size correction then make its level too deep, so that isn't settled.", "As the Fermi level rises through the gap, the defect's charge goes from +2 to +1, then 0. (+2/+1) isn't settled, and came out 1.34 eV above the valence-band top and 0.52 eV below the conduction-band bottom. (+1/0) isn't settled: at a charge of 0, a further electron may well be held like the one before it, but this method can't show by how much. It isn't known whether the defect can turn negative.", "Counting from the valence-band top, the study from r²SCAN+rVV10's energies, in the same gap, has (+2/+1) at 1.48 eV; (+1/0) not settled.", "At a charge of +2, its 3 nearest Hf (at first 2.54 Å away) move about 0.3 Å outwards. At a charge of +1, with one unpaired electron and 76% of the atoms' spin on six Hf, its 3 nearest Hf (at first 2.54 Å away) move about 0.3 Å outwards.", "In HSE06 some of the charge is in a band at a charge of 0, so that state is left out.", "At a charge of +1 a carrier has a wide orbital, which in so small a cell gains up to 0.11 eV too much by exchange with itself, so it may be bound that much less.", "These further numbers aren't settled. A state at a charge of 0 isn't counted, since some of the charge is in a band. If it is counted, then by HSE06's own states, at +2, +1 and 0, (+1/0) lies 0.14 eV below the conduction-band bottom. The energy of so spread an electron depends on the cell. At its one k-point, the perfect crystal's lowest empty level lies 0.25 eV above the conduction-band bottom, and the electron gains up to 0.11 eV by exchange with itself.", "The remaining notes are on the crystal's structure and ground state.", "The crystal's relaxation began in space group P-3m1 with 9 atoms in the primitive cell, and ended within 0.03 Å of a smaller cell in that group.", "Only estimates put some other structures of this formula higher, so one may still be lower. They rest on stored DFT results in our DFT code's r²SCAN, shifted by a fit to the scale of our DFT code's r²SCAN+rVV10. Only the shift depends on structures that a learned potential relaxed."]}, "run_times": {"this_property": ["Our DFT code, r²SCAN single point, 2 runs (3 atoms): 4 s (196 k-points) and 5 s (700 k-points) on 4 vCPUs (AMD EPYC).", "Our DFT code, r²SCAN single point with band energies, 3 runs (3 atoms): from 6 s (196 k-points, bands at 119 k-points) to 6 s (320 k-points, bands at 4 k-points) on 4 vCPUs (AMD EPYC), summing to 18 s.", "Our DFT code, HSE06 single point with band energies (3 atoms, 288 k-points, bands at 4 k-points): 49 s on 16 vCPUs (Intel Xeon).", "Our DFT code, r²SCAN DFPT Γ-point phonons, permittivity and Born charges with their ground state (3 atoms, 288 k-points, further k-points of its own for the field's response): 27 s on 4 vCPUs (AMD EPYC).", "pydefect, finite-size charge corrections, 9 runs: 2 to 3 s each on 4 vCPUs, summing to 25 s.", "Its runs, timed or not, include those on the perfect crystal, and the semilocal search for the defect's structures."]}}